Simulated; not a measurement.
{"formula": "Tl3Fe2I8", "space_group": "P1", "property": "magnetic ground state among collinear orders", "method": {"name": "r²SCAN+U+rVV10 (U = 2.5 eV on Fe)", "program": "dft", "known_error": "On oxides and halides with a U in our tests, it told rightly whether a magnet has a net moment or is an antiferromagnet in 158 of 184, missed measured ordered moments by 0.3 μB on average, and gave an order to 10 of 11 that really have none. Its competing phases and elements may have used any of our builds. Put on one zero, their energies agreed within 0.13 meV per atom in nine of ten, but about one magnetic run in fifty ended in another state."}, "notes": ["The moments are spins alone, and a site's is that within a sphere whose radius is about 0.4 of its atom's shortest bond.", "A label such as Fe2 counts that element's sites, in the structure's order.", "The values with spin–orbit coupling rest on a further run, with no atom moved and the spins started along c. All the others leave it out.", "In our tests on five chlorides and bromides, the gap in r²SCAN with a U was up to 1.5 eV too narrow.", "With a U, an order of the d orbitals can distort a crystal far more than it really does."], "caution": "Some of these results are doubtful; see the notes after them.", "values": {"magnetic_order": "antiferromagnetic", "kind_of_order_is_decided_in_this_method": true, "net_moment_μB_per_formula_unit": 0.0, "site_moments_μB": {"Fe2": [3.8, -3.8], "Fe1": [3.58, -3.58], "I6": [0.12, -0.12], "I4": [0.12, -0.12], "I7": [0.11, -0.11], "I3": [0.11, -0.11]}, "with_spin_orbit": {"sizes_of_spin_moments_μB": {"Fe": {"from": 3.58, "to": 3.78}}}, "without_it_on_the_same_k_points": {"sizes_of_spin_moments_μB": {"Fe": {"from": 3.58, "to": 3.8}}}, "list_of_orders": [{"order": "the ground state's order (spins opposed in all of the Fe1–Fe2 pairs at 5.21 Å, none at 5.69 Å, all at 6.17 Å and none at 6.76 Å)", "energy_meV_per_magnetic_atom": -6.1}, {"order": "spins opposed in all of the Fe1–Fe2 pairs at 5.21 Å, none at 5.69 Å, none at 6.17 Å and none at 6.76 Å", "energy_meV_per_magnetic_atom": -5.7}, {"order": "spins opposed in none of the Fe1–Fe2 pairs at 5.21 Å, all at 5.69 Å, all at 6.17 Å and none at 6.76 Å", "energy_meV_per_magnetic_atom": -5.1}, {"order": "spins opposed in none of the Fe1–Fe2 pairs at 5.21 Å, all at 5.69 Å, none at 6.17 Å and none at 6.76 Å", "energy_meV_per_magnetic_atom": -4.9}, {"order": "parallel spins", "energy_meV_per_magnetic_atom": 0}]}, "structure": {"cell": {"a": 8.339, "b": 8.35, "c": 8.698, "alpha": 76.58, "beta": 70.47, "gamma": 66.39}, "sites": [["Tl", "1a", 0, 0, 0], ["Tl", "1a", 0.1223, 0.5744, 0.5294], ["Tl", "1a", 0.6112, 0.4122, 0.4404], ["Fe", "1a", 0.1972, 0.3099, 0.1568], ["Fe", "1a", 0.5785, 0.701, 0.8189], ["I", "1a", 0.0131, 0.0993, 0.3473], ["I", "1a", 0.2819, 0.2798, 0.8399], ["I", "1a", 0.3556, 0.8181, 0.6409], ["I", "1a", 0.4101, 0.7181, 0.1205], ["I", "1a", 0.5065, 0.1744, 0.2414], ["I", "1a", 0.7838, 0.8821, 0.7513], ["I", "1a", 0.7893, 0.3868, 0.7543], ["I", "1a", 0.9235, 0.6193, 0.2249]], "relaxed_in": "r²SCAN+U+rVV10 (U = 2.5 eV on Fe)", "starting_structure": "a calculated one from the Alexandria database"}, "ground_state": {"method": "r²SCAN+U+rVV10", "program": "dft", "energy_above_hull_meV_per_atom": 66}, "notes_on_the_results": {"notes": ["By their coarse meshes of k-points, the list's energies can be several meV off.", "The crystal's relaxation began in space group C2/m with 13 atoms in the primitive cell, and didn't keep that symmetry.", "Spins are opposed in all of the Fe1–Fe2 pairs at 5.20 Å and in none at 5.69 Å. The spins form (0 1 −1) layers 1.4 to 3.8 Å apart, two up and two down.", "This is the lowest state found from 22 collinear starts. The list's distances and energies, per Fe, are from rougher runs with fewer k-points, on the structure relaxed from parallel spins. With the two compared states relaxed and with the full k-points, this state lies 6.2 meV per Fe below parallel spins. The list leaves out further states, from −4.3 up.", "The electrons with a U may settle in several states, and this is the lowest that a search found in this cell. The orbitals with a U have less symmetry than the starting structure, and the atoms were free to follow. A run that starts from free atoms' orbitals, with high parallel spins, ends instead in another insulating state. That lies 8 meV per atom above the lowest state that a search of the orbitals finds, with both on a starting guess that a learned potential had relaxed and DFT hadn't."]}}